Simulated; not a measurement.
{"formula": "Ba3Ag4Al7", "space_group": "C2/m", "property": "electric field gradients and quadrupole couplings", "method": {"name": "r²SCAN", "program": "dft", "known_error": "In our tests on 74 crystals, 83 quadrupole couplings of various elements lay typically 10% from the measured ones, and within 25% four times in five, though small ones can be far off."}, "notes": ["The gradients are for atoms at rest. Vzz is the tensor's principal value of largest size. A coupling is the size of eQVzz/h, for the isotope's tabulated quadrupole moment Q (Stone, IAEA, INDC(NDS)-0833, 2021). A site's number counts its element's sites in the structure's order."], "caution": "Some of these results are doubtful; see the notes after them.", "structure": {"cell": {"a": 17.414, "b": 4.439, "c": 10.864, "beta": 124.62}, "sites": [["Ba", "2a", 0, 0, 0], ["Ba", "4i", 0.2914, 0, 0.3302], ["Ag", "4i", 0.1217, 0, 0.8295], ["Ag", "4i", 0.3721, 0, 0.7187], ["Al", "2c", 0, 0, 0.5], ["Al", "4i", 0.088, 0, 0.3691], ["Al", "4i", 0.3074, 0, 0.9972], ["Al", "4i", 0.5231, 0, 0.709]], "relaxed_in": "r²SCAN", "starting_structure": "a guess, made by putting other elements into a known structure and scaling its cell"}, "values": {"sites": {"Ba1": {"Vzz_1e21_V_per_m2": -10.7, "asymmetry": 0.21, "isotope": "137Ba", "quadrupole_coupling_size_MHz": 61.3, "highest_NQR_line_MHz": 30.9}, "Ba2": {"Vzz_1e21_V_per_m2": -3.78, "asymmetry": 0.57, "isotope": "137Ba", "quadrupole_coupling_size_MHz": 21.6, "highest_NQR_line_MHz": 11.4}, "Ag1": {"Vzz_1e21_V_per_m2": 6.19, "asymmetry": 0.09}, "Ag2": {"Vzz_1e21_V_per_m2": 10.5, "asymmetry": 0.05}, "Al1": {"Vzz_1e21_V_per_m2": -2.74, "asymmetry": 0.31, "Vzz_axis": "along a", "isotope": "27Al", "quadrupole_coupling_size_MHz": 9.72, "highest_NQR_line_MHz": 2.86}, "Al2": {"Vzz_1e21_V_per_m2": 1.39, "asymmetry": 0.51, "Vzz_axis": "at 67° to its shortest bond (to Al)", "isotope": "27Al", "quadrupole_coupling_size_MHz": 4.94, "highest_NQR_line_MHz": 1.42}, "Al3": {"Vzz_1e21_V_per_m2": 1.37, "asymmetry": 0.8, "Vzz_axis": "at 64° to its shortest bond (to Ag)", "isotope": "27Al", "quadrupole_coupling_size_MHz": 4.85, "highest_NQR_line_MHz": 1.33}, "Al4": {"Vzz_1e21_V_per_m2": 2.02, "asymmetry": 0.45, "Vzz_axis": "along c", "isotope": "27Al", "quadrupole_coupling_size_MHz": 7.17, "highest_NQR_line_MHz": 2.07}}}, "ground_state": {"method": "r²SCAN", "program": "dft", "energy_above_hull_meV_per_atom": 96, "magnetic_order": "none"}, "notes_on_the_results": {"notes": ["At Al2, a coarser mesh of k-points changes the gradient by 6%.", "At Al3, a coarser mesh of k-points changes the gradient by 5%.", "By Löwdin's projections, Al1's p orbital along the axis of Vzz holds 0.80 electrons, and the two across it 0.71 each on average; Al2's p orbital along the axis of Vzz holds 0.79 electrons, and the two across it 0.80 each on average; Al4's p orbital along the axis of Vzz holds 0.70 electrons, and the two across it 0.80 each on average. These counts move charge from anions to cations, so they compare only between sites with like neighbours, and to about 0.03 electron. In our tests an imbalance of under 0.2 electron followed the gradient poorly.", "At Ba1, Ba2, Ag1 and Ag2, a coarser mesh of k-points may change the gradient by up to a quarter, or by 0.04 × 10²¹ V/m² where it is small.", "The remaining notes are on the crystal's structure and ground state.", "The crystal's relaxation moved far from the starting structure.", "Started from a learned potential's guess instead, DFT relaxes the crystal into another form, with space group C2/m and 24.36 Å³ per atom, which is 10 meV per atom lower, and which the energy above the hull doesn't count."]}, "run_times": {"this_property": ["r²SCAN single point with electric field gradients, 2 runs (14 atoms): 14 s (288 k-points) and 22 s (576 k-points) on 16 vCPUs (AMD EPYC).", "r²SCAN single point (14 atoms, 288 k-points): 18 s on 16 vCPUs (AMD EPYC).", "Together these used 14 vCPU-minutes."]}}